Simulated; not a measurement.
{"formula": "Ba2IrAl", "space_group": "R3m", "property": "one free layer's structure and bands, and the energy to peel it off the crystal", "method": {"name": "r²SCAN+rVV10", "program": "dft", "known_error": "In our tests its exfoliation energies lay within the wide scatter of measurements for three crystals and 35% under the one measurement for a fourth, and of gapless layers only graphene has been compared, whose work function it put 0.3 eV too low."}, "notes": ["The layer's values leave out spin–orbit coupling.", "The layer was relaxed with about 14 Å of vacuum between its images, keeping its symmetry, and wasn't tested for distortions or unstable vibrations. Its cell is converged to about 0.3% by its stress, with any steps made between relaxations in fixed cells.", "The space group and the ground state are the bulk crystal's, as are the sizes of the errors in the later notes, though their warnings about the method hold for the layer too."], "caution": "Some of these results are doubtful; see the notes after them.", "structure": {"free_layer": {"layer_group_in_its_standard_setting": "p-6m2", "cell": {"a": 4.389, "b": 4.389, "gamma": 120.0}, "columns": ["element", "x", "y", "height_Å"], "atoms": [["Ba", 0.6667, 0.3333, -2.172], ["Ba", 0.6667, 0.3333, 2.172], ["Ir", 0.0, 0.0, 0.0], ["Al", 0.3333, 0.6667, 0.0]], "relaxed_in": "r²SCAN+rVV10"}, "bulk_crystal": {"cell": {"a": 4.341, "c": 26.598}, "sites": [["Ba", "3a", 0, 0, 0], ["Ba", "3a", 0, 0, 0.1706], ["Ir", "3a", 0, 0, 0.4182], ["Al", "3a", 0, 0, 0.752]], "relaxed_in": "r²SCAN+rVV10", "starting_structure": "a calculated one from the Alexandria database"}}, "values": {"exfoliation_energy_meV_per_Å2": 35.2, "exfoliation_energy_meV_per_atom": 143, "layer_band_gap_eV": 0.0, "layer_work_function_eV": 2.46, "layer_magnetic_order": "none", "layer_thickness_between_outermost_nuclei_Å": 4.34, "layer_strain_when_freed_percent": 1.1, "layer_spacing_in_the_crystal_Å": 8.87, "shortest_contact_between_layers_Å": 5.0}, "ground_state": {"method": "r²SCAN+rVV10", "program": "dft", "energy_above_hull_meV_per_atom": 110, "magnetic_order": "ferromagnetic", "kind_of_order_is_decided_in_this_method": false}, "notes_on_the_results": {"notes": ["Those differ slightly, which adds to the error of any difference between the runs, and can by itself fail a check.", "The layer's bands touch or nearly do, so in this method any gap is under 0.05 eV.", "The crystal's moments died in the free layer, and its values are without them. A run can lose moments even where they would lower its energy, so the layer may still be magnetic.", "The shortest contact between the crystal's layers is Ba–Ba, which may be partly a chemical bond, unlike those in the van der Waals crystals of our tests.", "The remaining notes are on the crystal's structure and ground state.", "The crystal's relaxation began in space group Cm with 4 atoms in the primitive cell, and ended within 0.03 Å of the higher symmetry of space group R3m.", "The magnetic order is undecided, since a rougher run with opposed spins, which are slight within the atomic spheres, ended near or below parallel spins and wasn't followed up. DFT often gives a metal weak moments that the real one lacks, so this one's may not be real."]}, "run_times": {"this_property": ["r²SCAN+rVV10 single point, 2 runs (4 atoms, 1,352 k-points, spin-polarised): 55 to 62 s each on 16 vCPUs (AMD EPYC).", "r²SCAN+rVV10 single point, 5 runs (4 atoms, 169 k-points, cell with vacuum): from 31 s to 1.8 min (spin-polarised) on 4 vCPUs (AMD EPYC), summing to 7.6 min.", "r²SCAN+rVV10 relaxation in a fixed cell, 3 runs (4 atoms, 169 k-points, cell with vacuum): from 66 s (3 steps) to 85 s (4 steps) on 4 vCPUs (AMD EPYC), summing to 3.7 min.", "r²SCAN+rVV10 single point with band energies (4 atoms, 169 k-points, bands at 91 k-points, cell with vacuum): 46 s on 4 vCPUs (AMD EPYC).", "Together these used 79 vCPU-minutes."]}}